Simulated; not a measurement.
{"formula": "C3H8INO2", "space_group": "P2_1/c", "property": "orbital make-up of the electronic states", "method": {"name": "r²SCAN+rVV10, with Löwdin's projections of the states", "program": "our DFT code", "known_error": "In our tests on 61 crystals, our DFT code and VASP agreed within 0.05 eV on a centre and 1 point on a share nine times in ten, but another choice of orbitals often changes a share by 10 to 60% of itself, and typically moves a centre by 0.1 eV, or by 0.3 for an early metal's d and 0.7 for a metal's p."}, "notes": ["Our DFT code projects the states on free atoms' orbitals, made orthogonal by Löwdin's method, and our own script averages over energy, so counts and shares are approximate.", "A shell's centre is the mean energy of the middle 80% of its filled states, over all its element's atoms, and its marks are the means around their 10% and 90% points. Its count includes its share of the bonds, so a formally empty shell has one too.", "What a shell has below the lowest energy that is counted, as in the 2s bands of N, O and F, is left out, so its count can be short.", "Energies are from the valence-band top, and states are counted down to −12 eV. A shell may have gaps between its marks, so its centre is a mean and needn't be a level. Weight in a distant band can pull a mark far out, and the centre too.", "The shares of the highest filled and the lowest empty state are means over any states that are degenerate with them. Those within 0.3 eV can differ, since a flatter band nearby can outweigh that state.", "The rest of the states lies in shells that aren't named, such as most elements' outer s, or in no orbital, as between the atoms.", "These states are calculated without spin–orbit coupling, which would split I 5p.", "The remaining notes are on the crystal's structure and ground state.", "In a crystal of molecules, the gap in r²SCAN+rVV10 was typically 35 to 45% narrower than by G₀W₀ in our tests.", "With spin–orbit coupling a gap in r²SCAN+rVV10 is usually too narrow, so it needn't be nearer the real one than the gap without."], "structure": {"cell": {"a": 7.706, "b": 5.696, "c": 16.501, "beta": 108.71}, "sites": [["C", "4e", 0.0691, 0.1841, 0.3679], ["C", "4e", 0.1712, 0.5869, 0.4253], ["C", "4e", 0.2272, 0.1444, 0.8948], ["H", "4e", 0.0541, 0.6634, 0.3762], ["H", "4e", 0.1133, 0.5484, 0.0903], ["H", "4e", 0.1344, 0.5558, 0.4827], ["H", "4e", 0.1876, 0.0587, 0.767], ["H", "4e", 0.2851, 0.7109, 0.4407], ["H", "4e", 0.3378, 0.2267, 0.9462], ["H", "4e", 0.3524, 0.2615, 0.8072], ["H", "4e", 0.3927, -0.0203, 0.8335], ["O", "4e", 0.0022, 0.6498, 0.0707], ["O", "4e", 0.0172, 0.0932, 0.2974], ["N", "4e", 0.2937, 0.11, 0.8206], ["I", "4e", 0.4148, 0.114, 0.6306]], "relaxed_in": "r²SCAN+rVV10", "starting_structure": "a measured one from the Crystallography Open Database"}, "values": {"filled_shells": {"C 2p": {"electrons_per_atom": 2.5, "centre_eV": -5.49, "lower_mark_eV": -8.7, "upper_mark_eV": -3.5}, "H 1s": {"electrons_per_atom": 0.5, "centre_eV": -6.18, "lower_mark_eV": -10.0, "upper_mark_eV": -3.4}, "O 2p": {"electrons_per_atom": 4.5, "centre_eV": -4.67, "lower_mark_eV": -8.8, "upper_mark_eV": -1.9}, "N 2p": {"electrons_per_atom": 3.9, "centre_eV": -8.08, "lower_mark_eV": -9.8, "upper_mark_eV": -5.3}, "I 5p": {"electrons_per_atom": 5.7, "centre_eV": -0.46, "lower_mark_eV": -0.7, "upper_mark_eV": -0.1}}, "shares_within_0.3_eV_of_the_valence_band_top_percent": {"I 5p": 96, "C 2p": 1, "N 2p": 1, "H 1s": 1, "O 2p": 1, "the rest": 1}, "shares_within_0.3_eV_of_the_conduction_band_bottom_percent": {"C 2p": 51, "O 2p": 33, "H 1s": 7, "the rest": 9}, "shares_of_the_highest_filled_state_percent": {"I 5p": 98, "C 2p": 1, "the rest": 1}, "shares_of_the_lowest_empty_state_percent": {"C 2p": 44, "O 2p": 28, "H 1s": 12, "the rest": 15}}, "ground_state": {"method": "r²SCAN+rVV10", "program": "our DFT code", "energy_above_hull_meV_per_atom": 115, "magnetic_order": "none"}, "run_times": {"this_property": ["Our DFT code, r²SCAN+rVV10 single point with density of states (60 atoms, 60 k-points, 320-point k-mesh for the density of states): 3.6 min on 16 vCPUs (Intel Xeon)."]}}